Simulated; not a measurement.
{"formula": "C12H8Hg2I4N6", "space_group": "P-1", "property": "surface energy and band edges", "of": {"face": "(1 0 0)", "termination": "I, with H at 0.99 Å, CH at 1.54 Å, CH at 1.84 Å, C at 2.03 Å, N at 2.53 Å and Hg at 2.68 Å beneath it as cut"}, "method": {"name": "r²SCAN+rVV10 on a slab, with HSE06 for the band edges that are marked so", "program": "dft", "known_error": "In our tests on ten faces, ionisation energies were on average 0.4 eV off in HSE06 and 0.8 in r²SCAN, and up to 1.1 and 1.7 too low (MgO), and seven faces' affinities 0.3 and 0.4 eV off on average, and up to 0.9 and 1.2; the surface energy is untested."}, "notes": ["Layers, chains or molecules can stay where the learned potential left them, with forces under the limit, so the outer atoms' moves are unsure.", "The cut isn't flat, but goes round some atoms.", "The cut breaks no bond between nearest neighbours.", "The slab is bare and stoichiometric. A learned potential (PET-OMat) chose its cut and starting positions, from which r²SCAN+rVV10 relaxed it, with its middle held. A reconstruction may have been missed.", "The remaining notes are on the crystal's structure and ground state.", "Without spin–orbit coupling, a narrow gap in r²SCAN+rVV10 of a compound of Sb, Te, Hg or Tl can be too wide as well as too narrow.", "With spin–orbit coupling a gap in r²SCAN+rVV10 is usually too narrow, so it needn't be nearer the real one than the gap without."], "values": {"surface_energy_J_per_m2": 0.18, "ionisation_energy_eV": 6.37, "electron_affinity_eV": 5.17, "ionisation_energy_hse06_eV": 6.74, "electron_affinity_hse06_eV": 4.77, "gap_at_face_eV": 1.2, "tensile_surface_stress_averaged_over_directions_N_per_m": 0.0, "outer_atoms_move_out_from_slab_middle_A": {"I": 0.06}}, "structure": {"cell": {"a": 7.11, "b": 7.937, "c": 9.643, "alpha": 84.15, "beta": 77.32, "gamma": 67.41}, "sites": [["Hg", "2i", 0.2485, 0.0742, 0.1573], ["C", "2i", 0.0753, 0.6727, 0.2884], ["C", "2i", 0.1194, 0.5097, 0.2236], ["C", "2i", 0.1475, 0.6668, 0.412], ["C", "2i", 0.2608, 0.4987, 0.467], ["C", "2i", 0.2941, 0.3422, 0.3963], ["C", "2i", 0.4039, 0.1599, 0.4523], ["N", "2i", 0.2248, 0.348, 0.2766], ["N", "2i", 0.3614, 0.0205, 0.4183], ["N", "2i", 0.4595, 0.857, 0.466], ["H", "2i", -0.0133, 0.8006, 0.2411], ["H", "2i", 0.0677, 0.5091, 0.1259], ["H", "2i", 0.1167, 0.7907, 0.466], ["H", "2i", 0.3183, 0.4877, 0.564], ["I", "2i", 0.1678, 0.8016, 0.8265], ["I", "2i", 0.4248, 0.253, 0.8876]], "relaxed_in": "r²SCAN+rVV10", "starting_structure": "a measured one from the Crystallography Open Database", "slab": {"atoms": 96, "thickness_A": 19.3, "surface_cell": {"a": 7.94, "b": 9.64, "gamma": 84.2}}}, "ground_state": {"method": "r²SCAN+rVV10", "program": "dft", "energy_above_hull_meV_per_atom": 293, "magnetic_order": "none"}, "notes_on_the_results": {"notes": ["The values leave out spin–orbit coupling, which takes the crystal's gap from 1.20 to 1.07 eV, and can move both band edges.", "The remaining notes are on the crystal's structure and ground state.", "Its volume ends 5% smaller than in the measured structure from which it began. The calculation leaves out thermal and zero-point expansion."]}, "run_times": {"this_property": ["The learned potential PET-OMat, first guess at the structure, which DFT may not use (32 atoms): 24 s on 4 vCPUs (AMD EPYC).", "The learned potential PET-OMat, screening and relaxations of candidate slabs, 3 runs (at most 128 atoms): from 5.5 min (1 face) to 28 min (15 faces) on 16 vCPUs (AMD EPYC), summing to 40 min.", "r²SCAN+rVV10 single point, 21 runs: from 7 s (32 atoms, 30 k-points) to 3.9 min (160 atoms, 12 k-points, cell with vacuum) on 16 vCPUs (AMD EPYC), summing to 16 min.", "r²SCAN+rVV10 relaxation in a fixed cell, 10 runs (cell with vacuum): from 47 s (64 atoms, 4 k-points, 9 steps) to 11 min (160 atoms, 6 k-points, 23 steps) on 16 vCPUs (AMD EPYC), summing to 33 min.", "r²SCAN+rVV10 single point with band energies, 7 runs: from 9 s (32 atoms, 18 k-points, bands at 1 k-point) to 6.1 min (160 atoms, 12 k-points, bands at 17 k-points, cell with vacuum) on 16 vCPUs (AMD EPYC), summing to 14 min.", "HSE06 single point with band energies (32 atoms, 36 k-points, bands at 4 k-points): 47 s on 32 vCPUs (AMD EPYC).", "HSE06 single point, 5 runs (cell with vacuum): from 87 s (64 atoms, 4 k-points) to 3.8 min (96 atoms, 4 k-points) on 16 vCPUs (AMD EPYC), summing to 10 min.", "Together these used 30 vCPU-hours.", "These runs were for 5 cuts of its faces together."]}}